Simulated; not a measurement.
{"material": "amorphous SiO₂/largely crystalline HfO₂ with an oxide layer of 75% Li and 25% Mo", "family": "dipole layers between amorphous silica and largely crystalline hafnia", "design": {"dopant": "Mo", "codopant": "Li", "share": 75}, "added_cations_1e14_per_cm2": {"Li": 5.44, "Mo": 1.81}, "method": "Learned potentials made this structure. NEP89 quenched the two films, and PET-MAD relaxed them, and then, with every mass set to 25 u, melted the middle of the stack at 5000 K, held it at 3200 K for 4.5 ps, cooled it to 1400 K in 9 ps and then to 100 K, and relaxed it. r²SCAN at 500 eV (PAW, Γ point, dipole correction) then relaxed it for up to 12 steps, towards 0.12 eV/Å. Atoms tagged 0 stayed where the potentials put them, and those tagged 2 moved as one body. The undoped stacks' and crystalline oxides' values were calculated beforehand in the DFT code, with the same PAW files. A threshold shift is the vacuum step of a blank, which is the same stack with a layer of HfO₂, less this stack's.", "check_against_measurements": "This method missed its check: for six elements, differences between mean shifts were 0.32 V off, where 0.25 was allowed and predicting no change gives 0.44. That supports a large change's direction, and not its size. The other quantities are unchecked. No measured shift was compared for Li. No measured shift was compared for Mo.", "limits": "There is no silicon channel, gate metal or fixed charge, and the layer was put at the interface by hand. The potentials have no explicit long-range electrostatics. PET-MAD's energies favour large dipoles more than r²SCAN's do, so it probably exaggerates differences between layers. The slab's free faces can set its gap. The melt's height is fixed by an assumed volume for each oxide, which the added thickness mostly repeats.", "note": "This is one small glass. Its step scatters from glass to glass by 0.6 to 1.2 V, depending on the layer, so only the mean of many is a prediction. A state's shares are as the DFT code divides it among the atoms, and another division would give other shares.", "zero_of_the_shifts": "The blank only adds HfO₂ to HfO₂, which should shift nothing, yet its vacuum step lies 0.26 ± 0.05 V from that of the stack with no layer, for an unknown cause. So the zero of these shifts is unsure by about that much, and those from the blank were mostly more negative than the measured ones.", "threshold_shift_of_all_cells_V": {"mean": -0.818, "standard_error": 0.082, "cells": 128, "mean_from_the_stack_with_no_layer": -0.553}, "r2SCAN": {"vacuum_step_hafnia_less_silica_eV": -1.256, "slab_gap_eV": 1.794, "highest_filled_state_shares": {"O": 0.92, "Si": 0.05, "Hf": 0.0, "Li": 0.03, "Mo": 0.0}, "lowest_empty_state_shares": {"O": 0.36, "Si": 0.0, "Hf": 0.03, "Li": 0.01, "Mo": 0.6}, "threshold_shift_V": 0.249, "largest_force_left_eV_per_angstrom": 0.05, "dopants": {"Li": {"effective_coordination_number": 3.27, "oxygen_bond_angstrom": 1.933, "share_of_its_oxygens_on_Si": 0.53, "share_of_its_oxygens_on_Hf": 0.42}, "Mo": {"effective_coordination_number": 4.16, "oxygen_bond_angstrom": 1.795, "share_of_its_oxygens_on_Si": 0.11, "share_of_its_oxygens_on_Hf": 0.56}}, "Si_O_Si_bridges": 43, "oxygens_on_one_Si": 10, "O_O_bonds": 0}, "structure_from_the_learned_potentials": {"cell_angstrom": [10.5, 10.5, 28.0], "elements": "O Si O Si O O O O O O Si O Si O O O O Si O Si O O O Si O O Si O O O O Si Si Si O O Si O Si O O O O O O O Si Si Si O Si O Si Si O Si O O O O Si O Si Si O O O O O O Si O O Hf O O Hf Hf Hf Hf O Hf O O Hf O Hf Hf Hf Hf O Hf O O O Hf O O Hf Hf O O O O O O O O O O O Hf Hf O O O O O Hf O Hf Hf O Hf Hf O O O Hf O O O O O O O Hf O O O O O O O Li Mo Li Li O Li O O O O Li O Li O Mo O O", "tags": "01110011101001001010010001100110000011100011000111010000011110111111101121121222211212222111122112211222212212121121222121121112222112111112121111111111111111111", "positions_angstrom": [[3.092, 1.121, 7.562], [1.185, 8.382, 14.13], [5.456, 5.909, 9.568], [6.256, 9.783, 10.669], [2.183, 6.984, 5.77], [3.866, 6.94, 7.811], [1.562, 2.109, 9.696], [0.591, 7.514, 12.89], [3.217, 1.022, 11.41], [9.058, 6.115, 8.48], [3.318, 10.052, 10.602], [5.565, 9.463, 7.403], [1.804, 0.98, 8.527], [0.056, 6.614, 10.661], [3.583, 2.873, 5.748], [0.832, 9.074, 6.409], [10.259, 4.324, 9.449], [8.568, 6.41, 6.969], [2.198, 10.155, 9.382], [7.041, 9.083, 7.965], [3.903, 4.361, 8.045], [2.709, 7.797, 14.284], [1.005, 6.893, 8.082], [4.42, 4.039, 6.53], [9.868, 6.897, 6.08], [8.508, 7.817, 12.049], [8.19, 1.588, 11.897], [9.535, 0.22, 5.401], [8.294, 2.97, 8.03], [0.911, 1.722, 12.414], [4.856, 10.252, 10.028], [8.001, 0.454, 5.934], [0.483, 0.132, 6.136], [3.167, 1.306, 5.956], [6.786, 10.088, 5.196], [8.024, 4.979, 6.347], [3.453, 4.742, 11.525], [2.956, 5.636, 10.207], [9.793, 6.875, 12.141], [7.524, 7.674, 7.211], [7.779, 2.079, 5.755], [0.487, 0.898, 7.582], [7.129, 8.998, 9.545], [3.28, 7.326, 17.019], [7.997, 10.326, 7.463], [5.934, 3.531, 6.737], [3.774, 6.914, 6.167], [8.809, 3.48, 9.526], [1.994, 2.063, 11.281], [3.044, 8.77, 11.431], [7.532, 3.424, 6.679], [6.558, 5.816, 12.099], [3.947, 5.738, 8.918], [5.308, 9.598, 5.806], [4.627, 8.132, 5.455], [0.841, 7.464, 6.558], [4.285, 0.281, 5.389], [8.994, 2.259, 10.596], [7.104, 0.533, 11.265], [0.977, 9.925, 13.708], [0.212, 0.859, 13.588], [4.343, 5.45, 5.702], [10.484, 5.972, 9.161], [6.195, 5.047, 10.727], [7.538, 4.343, 10.167], [3.448, 5.762, 12.762], [2.435, 3.554, 11.738], [4.932, 4.057, 11.236], [9.18, 0.809, 12.981], [1.712, 0.873, 5.324], [3.504, 6.362, 14.295], [7.328, 2.673, 12.684], [3.763, 3.106, 20.798], [6.753, 7.566, 13.066], [4.265, 10.141, 16.346], [8.964, 8.353, 22.752], [1.084, 1.548, 16.979], [10.261, 3.102, 22.38], [2.349, 8.354, 21.279], [5.013, 3.102, 22.382], [6.484, 10.102, 20.99], [6.665, 10.041, 18.58], [8.404, 6.121, 16.912], [9.013, 6.601, 20.794], [5.193, 8.153, 16.279], [8.963, 1.355, 22.752], [10.26, 6.601, 22.38], [10.262, 10.101, 22.381], [7.598, 1.352, 21.277], [1.582, 4.813, 16.948], [4.991, 8.719, 18.598], [4.077, 3.009, 18.536], [0.511, 8.104, 15.569], [9.013, 10.101, 20.795], [3.715, 8.355, 22.756], [6.68, 4.71, 17.574], [2.501, 8.354, 19.201], [3.714, 4.859, 22.756], [2.348, 4.855, 21.281], [4.186, 6.562, 18.732], [6.82, 1.243, 15.62], [0.905, 4.852, 22.802], [3.714, 1.355, 22.755], [8.964, 4.854, 22.753], [1.236, 6.604, 20.991], [0.068, 5.235, 15.483], [9.014, 3.102, 20.794], [6.157, 8.351, 22.8], [10.125, 1.109, 18.204], [6.486, 3.102, 20.991], [0.532, 6.262, 17.931], [5.012, 10.101, 22.381], [1.288, 8.162, 17.423], [8.149, 7.388, 14.63], [6.156, 1.352, 22.803], [2.672, 2.917, 16.886], [1.235, 3.102, 20.993], [1.235, 10.104, 20.992], [7.599, 4.852, 21.277], [7.695, 1.26, 19.19], [2.348, 1.354, 21.281], [9.116, 6.878, 18.685], [10.166, 8.547, 18.477], [7.598, 8.353, 21.277], [3.481, 10.187, 18.588], [2.792, 4.926, 18.709], [5.056, 1.009, 18.582], [3.763, 10.103, 20.797], [5.012, 6.601, 22.38], [6.484, 6.602, 20.99], [3.764, 6.605, 20.796], [7.669, 8.306, 19.199], [7.973, 3.209, 17.121], [0.906, 8.352, 22.804], [7.72, 4.569, 14.864], [2.542, 1.465, 19.115], [9.062, 2.759, 18.634], [5.748, 6.535, 17.338], [8.06, 4.878, 19.157], [0.906, 1.352, 22.804], [1.864, 10.159, 17.27], [6.156, 4.851, 22.802], [5.228, 3.454, 16.943], [4.642, 1.453, 14.027], [10.16, 10.159, 19.333], [8.918, 5.818, 15.094], [5.468, 2.212, 12.314], [7.854, 4.413, 12.826], [5.928, 8.741, 11.825], [7.935, 2.662, 15.289], [9.371, 5.586, 13.06], [5.07, 6.822, 14.589], [5.868, 9.238, 14.376], [0.281, 3.448, 17.626], [3.967, 3.498, 15.545], [2.938, 5.208, 15.304], [1.979, 7.403, 11.346], [0.323, 1.501, 15.098], [5.459, 0.355, 15.099], [6.753, 9.335, 16.781], [5.276, 4.75, 19.093]]}, "structure_after_r2SCAN": {"cell_angstrom": [10.5, 10.5, 28.0], "elements": "O Si O Si O O O O O O Si O Si O O O O Si O Si O O O Si O O Si O O O O Si Si Si O O Si O Si O O O O O O O Si Si Si O Si O Si Si O Si O O O O Si O Si Si O O O O O O Si O O Hf O O Hf Hf Hf Hf O Hf O O Hf O Hf Hf Hf Hf O Hf O O O Hf O O Hf Hf O O O O O O O O O O O Hf Hf O O O O O Hf O Hf Hf O Hf Hf O O O Hf O O O O O O O Hf O O O O O O O Li Mo Li Li O Li O O O O Li O Li O Mo O O", "tags": "01110011101001001010010001100110000011100011000111010000011110111111101121121222211212222111122112211222212212121121222121121112222112111112121111111111111111111", "positions_angstrom": [[3.092, 1.121, 7.562], [1.345, 8.411, 13.924], [5.48, 5.912, 9.521], [6.221, 9.847, 10.632], [2.183, 6.984, 5.77], [3.866, 6.94, 7.811], [1.621, 2.115, 9.691], [0.683, 7.52, 12.746], [3.094, 0.836, 11.459], [9.058, 6.115, 8.48], [3.292, 9.963, 10.532], [5.565, 9.463, 7.403], [1.804, 0.98, 8.527], [0.148, 6.577, 10.573], [3.583, 2.873, 5.748], [0.832, 9.074, 6.409], [10.3, 4.29, 9.369], [8.568, 6.41, 6.969], [2.158, 10.122, 9.334], [7.041, 9.083, 7.965], [3.903, 4.361, 8.045], [2.868, 7.834, 14.06], [1.005, 6.893, 8.082], [4.42, 4.039, 6.53], [9.868, 6.897, 6.08], [8.603, 7.85, 11.855], [8.275, 1.549, 11.86], [9.535, 0.22, 5.401], [8.294, 2.97, 8.03], [0.856, 1.832, 12.352], [4.825, 10.305, 9.985], [8.001, 0.454, 5.934], [0.483, 0.132, 6.136], [3.167, 1.306, 5.956], [6.786, 10.088, 5.196], [8.024, 4.979, 6.347], [3.573, 4.67, 11.483], [2.976, 5.555, 10.198], [9.877, 6.904, 12.006], [7.524, 7.674, 7.211], [7.779, 2.079, 5.755], [0.487, 0.898, 7.582], [7.143, 9.073, 9.541], [3.532, 7.414, 16.766], [7.997, 10.326, 7.463], [5.934, 3.531, 6.737], [3.774, 6.914, 6.167], [8.852, 3.456, 9.496], [2.027, 2.018, 11.277], [3.109, 8.592, 11.229], [7.532, 3.424, 6.679], [6.644, 5.85, 12.01], [3.947, 5.738, 8.918], [5.308, 9.598, 5.806], [4.627, 8.132, 5.455], [0.841, 7.464, 6.558], [4.285, 0.281, 5.389], [9.025, 2.208, 10.531], [7.024, 0.624, 11.281], [1.135, 9.948, 13.477], [0.268, 0.823, 13.47], [4.343, 5.45, 5.702], [10.507, 5.935, 9.1], [6.266, 5.07, 10.66], [7.615, 4.345, 10.152], [3.625, 5.735, 12.662], [2.619, 3.449, 11.758], [5.06, 4.018, 11.161], [9.246, 0.653, 12.849], [1.712, 0.873, 5.324], [3.687, 6.424, 14.145], [7.554, 2.672, 12.742], [4.016, 3.138, 20.531], [6.885, 7.622, 12.927], [4.503, 10.221, 16.159], [9.217, 8.385, 22.485], [1.285, 1.558, 16.799], [10.514, 3.134, 22.114], [2.602, 8.386, 21.013], [5.266, 3.134, 22.115], [6.737, 10.134, 20.723], [6.924, 10.085, 18.335], [8.62, 6.202, 16.709], [9.266, 6.633, 20.528], [5.448, 8.222, 16.095], [9.217, 1.387, 22.485], [10.514, 6.633, 22.113], [10.515, 10.133, 22.114], [7.851, 1.384, 21.01], [1.757, 4.826, 16.711], [5.25, 8.775, 18.335], [4.312, 3.03, 18.252], [0.687, 8.156, 15.369], [9.266, 10.133, 20.528], [3.968, 8.387, 22.489], [6.907, 4.736, 17.278], [2.761, 8.38, 18.946], [3.967, 4.891, 22.489], [2.601, 4.887, 21.014], [4.408, 6.567, 18.466], [7.066, 1.269, 15.438], [1.158, 4.884, 22.536], [3.967, 1.387, 22.488], [9.217, 4.886, 22.486], [1.489, 6.636, 20.724], [0.218, 5.277, 15.257], [9.268, 3.134, 20.527], [6.41, 8.383, 22.533], [10.367, 1.15, 18.054], [6.739, 3.134, 20.725], [0.762, 6.298, 17.689], [5.265, 10.133, 22.114], [1.528, 8.201, 17.186], [8.353, 7.472, 14.445], [6.41, 1.384, 22.536], [2.866, 2.934, 16.635], [1.488, 3.134, 20.726], [1.488, 10.136, 20.725], [7.852, 4.884, 21.01], [7.919, 1.306, 18.924], [2.601, 1.386, 21.014], [9.371, 6.928, 18.451], [10.433, 8.586, 18.269], [7.851, 8.385, 21.01], [3.728, 10.225, 18.333], [3.008, 4.974, 18.451], [5.285, 1.072, 18.341], [4.016, 10.135, 20.53], [5.265, 6.633, 22.114], [6.738, 6.634, 20.723], [4.017, 6.637, 20.529], [7.921, 8.349, 18.94], [8.201, 3.243, 16.828], [1.159, 8.384, 22.537], [7.76, 4.705, 14.722], [2.764, 1.495, 18.852], [9.262, 2.81, 18.368], [5.983, 6.574, 17.098], [8.289, 4.887, 18.887], [1.159, 1.384, 22.538], [2.095, 10.184, 17.038], [6.41, 4.883, 22.536], [5.434, 3.484, 16.648], [4.848, 1.582, 13.877], [10.457, 10.186, 19.121], [9.061, 5.874, 14.903], [5.703, 2.265, 12.228], [7.938, 4.466, 12.699], [5.93, 8.745, 11.737], [8.025, 2.762, 14.915], [9.454, 5.602, 12.887], [5.25, 6.902, 14.402], [6.089, 9.336, 14.183], [0.476, 3.47, 17.389], [4.136, 3.486, 15.282], [3.135, 5.27, 15.153], [2.015, 7.253, 11.186], [0.397, 1.437, 14.975], [5.678, 0.445, 14.912], [7.033, 9.371, 16.548], [5.505, 4.755, 18.809]]}, "run_times": ["melt and quench of 2 cells with the learned potential PET-MAD, 64 runs (161 atoms): 2,026 to 5,312 s each on 4 vCPUs (AMD EPYC, Intel Xeon).", "r²SCAN relaxation, 128 runs (161 atoms): 101 to 1,311 s each on 16 vCPUs (AMD EPYC, Intel Xeon).", "HSE06 single point, 4 runs (161 atoms): 416 to 1,036 s each on 16 vCPUs (AMD EPYC, Intel Xeon)."]}